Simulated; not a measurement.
{"formula": "PbCl2", "space_group": "Pnma", "property": "the band gap in LAK, TASK, mTASK or HLE17, semilocal stand-ins for a hybrid", "method": {"name": "a meta-GGA made for gaps, starting from the crystal as relaxed in r²SCAN+rVV10", "program": "VASP 6.6.1", "settings": {"functional": "mTASK"}, "run_in": "mTASK", "in_general": "Each meta-GGA is self-consistent on the ground state's structure and magnetic order, without spin–orbit coupling. In our tests against measured gaps, mean errors for s–p semiconductors and wide-gap insulators were: TASK +0.1 and −0.5 eV, mTASK +0.4 and +0.5, LAK −0.2 and −2.4, HLE17 −0.3 and −1.7, and r²SCAN −0.6 and −2.5. All were low for oxides with empty d shells, and TASK averaged −0.7 in oxides and fluorides. VASP gives the levels, and our own scripts find the band edges. Any check in GPAW calls Libxc through a wrapper of our own for LAK and HLE17, and makes some of its PAW files afresh.", "caveats": ["With Tl, Pb or Bi, mTASK's gaps lay 1.0 eV over the measured ones on average in our six tests, partly for want of spin–orbit coupling."]}, "notes": ["With Tl, Pb or Bi, mTASK's gaps lay 1.0 eV over the measured ones on average in our six tests, partly for want of spin–orbit coupling."], "structure": {"cell": {"a": 7.565, "b": 4.52, "c": 9.05}, "sites": [["Pb", "4c", 0.2382, 0.25, 0.0966], ["Cl", "4c", 0.0208, 0.25, 0.8382], ["Cl", "4c", 0.1422, 0.25, 0.4247]], "relaxed_in": "r²SCAN+rVV10", "starting_structure": "a measured one from the Crystallography Open Database"}, "values": {"band_gap_in_mTASK_in_eV": 6.02, "excess_of_the_least_direct_gap_over_the_band_gap_in_mTASK_in_eV": 0.13}, "notes_on_the_results": {"notes": ["Band gap in mTASK, by VASP, on the structure that r²SCAN+rVV10 gave: 6.02 eV, indirect, from a point near k = (0, 0.48, 0) to a point near k = (0.36, 0.26, 0.01). The least direct gap is 6.15 eV, at a point near k = (0, 0, 0.17). Here k is in the reciprocal axes of the conventional cell.", "Band gap in r²SCAN+rVV10 itself, by our DFT code in the ground state: 4.25 eV, indirect, from the zone-boundary point k = (0, 0.5, 0) to a point near k = (0.36, 0.26, 0.02)."]}, "run_times": {"this_calculation": ["VASP, mTASK ground state and band-edge search (12 atoms, 45 k-points): 9.8 min on 16 vCPUs (Intel Xeon)."]}}